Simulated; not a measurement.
{"formula": "Tl4CdPu3O12", "space_group": "Im-3m", "property": "magnetic ordering temperature, exchange couplings and magnons", "method": {"name": "r²SCAN+U (U = 1 eV on Pu) fit to collinear orders' energies, with a classical Monte Carlo", "program": "The DFT code and UppASD 6.0.2", "known_error": "Our tests had too few crystals with such spins to give its error."}, "notes": ["These values belong to the calculated collinear order, which may well not be the real one, and another order would have others.", "The couplings are from the energies of collinear orders, with the relaxed crystal held. 11 runs were made, in cells of up to 40 atoms. The k-meshes have 32 to 64 points. The order's distortion, which is averaged out of the structure, is left out of these runs too. It lowers the calculated order, so the model can understate that order's stability and its ordering temperature.", "The Curie–Weiss temperature is much rougher than an ordering temperature, and can have the wrong sign where couplings compete.", "With the same couplings, quantum spins S would have mean-field and Curie–Weiss temperatures (S + 1)/S times as large as these classical ones.", "With a U the couplings and magnons may still be too strong. Classical spins order too low, which can hide that in the temperature.", "The remaining notes are on the crystal's structure and ground state.", "r²SCAN+U can choose the wrong magnetic order, or give one to a crystal that really has none."], "caution": "Some of these results are doubtful; see the notes after them.", "values": {"curie_temperature_K": null}, "structure": {"cell": {"a": 8.578}, "sites": [["Tl", "8c", 0.25, 0.25, 0.25], ["Cd", "2a", 0, 0, 0], ["Pu", "6b", 0, 0.5, 0.5], ["O", "12d", 0.25, 0, 0.5], ["O", "12e", 0.2748, 0, 0]], "relaxed_in": "r²SCAN+U (U = 1 eV on Pu)", "starting_structure": "a calculated one from the Alexandria database"}, "ground_state": {"method": "r²SCAN+U", "program": "dft", "energy_above_hull_meV_per_atom": 182, "magnetic_order": "ferromagnetic", "kind_of_order_is_decided_in_this_method": false}, "notes_on_the_results": {"notes": ["Because of the f moments of Pu, none of the figures below is given as a value.", "They are fitted to E = −Σ J e·e over pairs of unit vectors, so a positive J favours parallel spins. There are 5 couplings, out to 8.6 Å, which take in those of longer bonds. Of the couplings, 1 is too small to tell from none, and taken as none. The fit misses the energies by 0.06 meV per spin, where those energies span 21 meV per spin. The spins are Pu 2.0 μB, by the orders' net moments. Spin–orbit coupling is left out, and the functional describes the f moments of Pu badly, so what follows may be far from the truth.", "The chief couplings in meV, each with the first atom's number of such neighbours: Pu–Pu +5.38 (4 at 4.29 Å), −0.85 (8 at 6.07 Å), −0.04 (8 at 7.43 Å), +0.09 (2 at 8.58 Å).", "All of one atom's couplings add up to: Pu +14.6 meV.", "Cooled in UppASD, the model ends in a spiral or canted state, 0.03 meV per spin below this order. That gain is 0.4% of the cooled state's energy. In that state the Pu–Pu pairs at 4.29 Å that are parallel in this order have a mean cosine of +0.50, and the Pu–Pu pairs at 6.07 Å that are parallel in this order have a mean cosine of −0.50. The gain is under twice what the fit misses its own energies by, so it doesn't show which state is really lower.", "In a classical Monte Carlo (UppASD) the cooled state orders at 22 K, against 57 K in mean field. That state isn't the collinear order that was calculated. The Curie–Weiss temperature is +56 K for these classical spins.", "The remaining notes are on the crystal's structure and ground state.", "The ground state's moments on plutonium are the spins alone, without the orbital moments that spin–orbit coupling brings. The real moments on plutonium, and their order, may be quite different, or they may vanish.", "The magnetic order is undecided, since the lowest states are too close to rank with confidence.", "The gap depends on the order: in r²SCAN+U and on the same k-points, another state, with opposed spins and no net moment, has a gap that is 0.18 eV wider.", "An order of the f orbitals shifts atoms by up to 0.05 Å, which is averaged out in the structure that is given."]}, "run_times": {"this_property": ["r²SCAN+U single point, 9 runs (40 atoms, 32 k-points, spin-polarised): 28 s to 7.1 min each on 16 vCPUs, summing to 37 min.", "r²SCAN+U single point, 2 runs (20 atoms, 4×4×4 k-mesh, spin-polarised): 2.5 to 8.7 min each on 4 vCPUs (Intel Xeon).", "UppASD, classical Heisenberg Monte Carlo temperature scan with the model's ground state (3 spins and 33 couplings per cell, supercells of some thousands of spins): 24 s on 16 vCPUs (Intel Xeon).", "Together these used 11 vCPU-hours."]}}